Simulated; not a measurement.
{"formula": "Ba2LaAg5Se6", "space_group": "C2/m", "property": "relaxed structure and formation energy", "method": {"name": "r²SCAN+rVV10", "program": "dft", "known_error": "On compounds with a large volume per atom in our tests, it missed measured formation enthalpies by 0.06 eV per atom and volumes by 1.7% on average. Its competing phases and elements may have used any of our builds. Put on one zero, their energies agreed within 0.13 meV per atom in nine of ten, but about one magnetic run in fifty ended in another state."}, "notes": ["A learned potential took the relaxation's first steps, and DFT finished it. No distortion of lower symmetry was looked for, except any that an order of spins or orbitals brings, so the crystal may be unstable against one.", "The hull is built from a list of measured and predicted phases of these elements, in the same method. Most of those were relaxed by a learned potential and then loosely by DFT, which in a few left the potential's cell as it was.", "In our tests the cohesive energies of 22 transition metals missed by 0.4 eV per atom on average, and a compound carries its elements' errors in proportion.", "A label such as Ag1 counts that element's sites, in the structure's order.", "Our list of phases has no other structure of this formula, so none was compared.", "r²SCAN+rVV10 puts Cu's and Ag's filled d levels too high, so such a compound's gap is typically 0.6 to 1.1 eV too narrow, and can close."], "structure": {"cell": {"a": 14.328, "b": 4.417, "c": 11.49, "beta": 92.95}, "sites": [["Ag", "2a", 0, 0, 0], ["Ag", "4i", 0.0253, 0, 0.2529], ["Ag", "4i", 0.3668, 0, 0.0318], ["Ba", "4i", 0.2484, 0, 0.7136], ["La", "2d", 0, 0.5, 0.5], ["Se", "4i", 0.1366, 0, 0.449], ["Se", "4i", 0.1627, 0, 0.096], ["Se", "4i", 0.4189, 0, 0.2546]], "relaxed_in": "r²SCAN+rVV10", "before_relaxation": {"source": "a calculated one, made by putting other elements into a structure from the Materials Project or the Crystallography Open Database and relaxing it with the learned potential PET-OMat", "space_group": "C2/m", "cell": {"a": 14.678, "b": 4.456, "c": 11.661, "beta": 93.76}, "sites": [["Ag", "2a", 0, 0, 0], ["Ag", "4i", 0.0213, 0, 0.2556], ["Ag", "4i", 0.36, 0, 0.0327], ["Ba", "4i", 0.2499, 0, 0.7104], ["La", "2d", 0, 0.5, 0.5], ["Se", "4i", 0.1336, 0, 0.4493], ["Se", "4i", 0.1585, 0, 0.0992], ["Se", "4i", 0.4151, 0, 0.256]]}}, "values": {"formation_energy_eV_per_atom": -1.209, "energy_above_hull_meV_per_atom": 0, "cohesive_energy_eV_per_atom": 4.12, "band_gap_eV": 1.49, "gap_is_direct": false, "least_direct_gap_eV": 1.63, "density_g_per_cm3": 6.52, "volume_Å3_per_atom": 25.94, "magnetic_order": "none", "dimensions_of_bonding": 3, "is_polar": false, "nearest_neighbours_Å": {"Ag–Se": 2.53, "La–Se": 2.99, "Ba–Se": 3.29}, "neighbours": {"Ag1": "2 Se at 2.53 Å (180° apart) and 6 Ag (2 at 2.91 and 4 at 2.95 Å)", "Ag2": "4 Se (2 at 2.68, 1 at 2.69 and 1 at 2.74 Å) and 1 Ag at 2.91 Å [AgSe₄ tetrahedron, angles 98 to 116°]", "Ag3": "4 Se (1 at 2.63, 2 at 2.67 and 1 at 3.05 Å) and 2 Ag at 2.95 Å [AgSe₄, with angles of 90, 111 and 124°]", "Ba": "7 Se at 3.29 to 3.38 Å", "La": "6 Se (2 at 2.99 and 4 at 3.03 Å) [LaSe₆ octahedron, angles 86 to 94°]", "Se1": "1 Ag at 2.69 Å, 2 La at 3.03 Å and 3 Ba (1 at 3.36 and 2 at 3.38 Å)", "Se2": "5 Ag at 2.53 to 3.05 Å and 2 Ba at 3.32 Å", "Se3": "3 Ag (1 at 2.63 and 2 at 2.68 Å), 1 La at 2.99 Å and 2 Ba at 3.29 Å"}, "shortest_distances_of_other_pairs_Å": {"Ag–La": 3.63, "Ag–Ba": 3.93}, "lowest_mixture_of_other_formulas": [{"formula": "BaLaAgSe3", "space_group": "Cmcm", "share_of_atoms": 0.429, "formation_energy_eV_per_atom": -1.865, "structure_is_by_analogy": true}, {"formula": "BaAg8Se5", "space_group": "P2_1/m", "share_of_atoms": 0.333, "formation_energy_eV_per_atom": -0.454, "structure_is_by_analogy": true}, {"formula": "BaAg2Se2", "space_group": "Pnma", "share_of_atoms": 0.238, "formation_energy_eV_per_atom": -1.047, "structure_is_by_analogy": true}], "energy_above_that_mixture_meV_per_atom": -9}, "notes_on_the_results": {"notes": ["Through its 2 Se, Ag1 shares corners with 8 Ag (Ag–Se–Ag 67 to 140°) and 4 Ba. Through its 4 Se, Ag2 shares edges with 3 Ba and 2 La, and corners with 8 Ag (Ag–Se–Ag 67 to 153°) and 3 Ba. Through its 4 Se, Ag3 shares edges with 2 Ag and 3 Ba, and corners with 10 Ag (Ag–Se–Ag 69 to 153°), 2 Ba and 1 La. Through its 7 Se, Ba shares faces with 2 Ba, edges with 6 Ag, 2 Ba and 3 La, and corners with 7 Ag and 2 La. Through its 6 Se, La shares edges with 4 Ag, 6 Ba and 2 La, and corners with 2 Ag and 4 Ba.", "The formation energy is relative to fcc Ag, bcc Ba, double hcp La and trigonal Se.", "The relaxed crystal is itself among the listed phases, one from OQMD.", "No moments survive from a start with parallel spins.", "The band gap is indirect, from Γ to the zone-boundary point k = (1, 0, −0.5). The least direct gap lies at Γ. Here k is in the reciprocal axes of the conventional cell."]}, "run_times": {"relaxation_and_ground_state": ["The learned potential PET-MAD, first guess at the structure, which DFT may not use (14 atoms): 17 s on 4 vCPUs (AMD EPYC).", "r²SCAN+rVV10 single point, 2 runs (14 atoms): 30 s (108 k-points) and 42 s (24 k-points, spin-polarised) on 4 vCPUs (Intel Xeon).", "r²SCAN+rVV10 relaxation (14 atoms, 24 k-points, 6 steps): 22 s on 4 vCPUs (Intel Xeon Platinum 8488C).", "r²SCAN+rVV10 single point with band energies (14 atoms, 24 k-points, bands at 63 k-points): 29 s on 16 vCPUs (Intel Xeon).", "r²SCAN+rVV10 single point with band energies (14 atoms, 24 k-points, bands at 10 k-points): 8 s on 4 vCPUs (AMD EPYC 9R05).", "Together these used 16 vCPU-minutes."]}}